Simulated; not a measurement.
{"formula": "HgZnSe2", "space_group": "R3m", "property": "effective masses", "method": {"name": "r²SCAN+rVV10 without spin–orbit coupling or phonons, as the bare bands' conductivity masses, averaged over each edge's carriers at 300 K", "program": "The DFT code and BoltzTraP2 26.3.1"}, "notes": ["A carrier's mass is the harmonic mean over directions.", "The distance to the next band is the least at one k-point, among the states within 0.1 eV of the edge.", "A density-of-states mass gives the effective density of states at 300 K, and can lie under the conductivity mass where a band isn't parabolic.", "Spin–orbit coupling on its heavy atoms can change the masses markedly.", "Spin–orbit coupling splits a degenerate valence top, and can make the holes' density-of-states mass lighter.", "The remaining notes are on the crystal's structure and ground state.", "The ground state's two gaps alone don't show whether spin–orbit coupling has inverted the bands.", "With spin–orbit coupling a gap in r²SCAN+rVV10 is usually too narrow, unless the bands are inverted, so it needn't be nearer the real one than the gap without."], "caution": "Some of these results are doubtful; see the notes after them.", "values": {"electron_mass_mₑ": 0.044, "electron_masses_by_direction_mₑ": {"in the ab plane": 0.038, "along c": 0.065}, "electron_density_of_states_mass_mₑ": 0.039, "effective_density_of_conduction_states_at_300_K_per_cm3": 1.9e+17, "conduction_bottom_at": "Γ", "distance_to_the_next_conduction_band_eV": 1.93, "hole_mass_mₑ": 0.57, "hole_masses_by_direction_mₑ": {"in the ab plane": 0.43, "along c": 1.7}, "hole_density_of_states_mass_mₑ": 1.3, "effective_density_of_valence_states_at_300_K_per_cm3": 3.9e+19, "valence_top_at": "Γ", "distance_to_the_next_valence_band_eV": 0.0}, "structure": {"cell": {"a": 4.145, "c": 20.594}, "sites": [["Hg", "3a", 0, 0, 0], ["Zn", "3a", 0, 0, 0.4956], ["Se", "3a", 0, 0, 0.1275], ["Se", "3a", 0, 0, 0.6136]], "relaxed_in": "r²SCAN+rVV10", "starting_structure": "a calculated one from the Materials Project"}, "ground_state": {"method": "r²SCAN+rVV10", "program": "dft", "energy_above_hull_meV_per_atom": 43, "magnetic_order": "none"}, "notes_on_the_results": {"notes": ["Two bands meet at the valence top, to within 5 meV.", "The gap of these bands, 0.23 eV, is well under HSE06's with spin–orbit coupling, 0.62, so a light band's mass is probably too light.", "The remaining notes are on the crystal's structure and ground state.", "Another structure of this formula, one from Alexandria in space group I-42d, lies 26 meV per atom below the crystal.", "In r²SCAN+rVV10, a gap as narrow as this crystal's is often half the real one, or less."], "on_the_method": {"known_error": "These bands' gap is far from HSE06's, which our tests don't cover, and a light band's mass can then be off by a factor of two or more."}}, "run_times": {"this_property": ["r²SCAN+rVV10 single point with band energies, 6 runs (4 atoms, 256 k-points): from 9 s (bands at 58 k-points) to 27 s (bands at 320 k-points) on 4 vCPUs (AMD EPYC), summing to 1.7 min.", "BoltzTraP2, band interpolation and Boltzmann transport (4 atoms, 4 bands, 629 irreducible k-points): 28 s on 4 vCPUs (Intel Xeon).", "Together these used 8.7 vCPU-minutes."]}}